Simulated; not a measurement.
{"formula": "CsSrRhO3", "space_group": "C2/m", "property": "electric field gradients and quadrupole couplings", "method": {"name": "r²SCAN", "program": "dft", "known_error": "In our tests on 74 crystals, none a known magnet or with a U, 83 quadrupole couplings lay typically 10% from the measured ones, but small ones can be far off, and in four salts with nearly degenerate d orbitals Fe's Mössbauer splittings were mostly 1.6 to 3 times too large."}, "notes": ["The gradients are for atoms at rest. Vzz is the tensor's principal value of largest size. A coupling is the size of eQVzz/h, for the isotope's tabulated quadrupole moment Q (Stone, IAEA, INDC(NDS)-0833, 2021). A site's number counts its element's sites in the structure's order.", "The gradients are those of the magnetic state, whose order, uneven filling of the orbitals or slight distortion can give a site a gradient or an asymmetry that the structure's symmetry forbids. Where it makes a site's atoms differ, the largest is given. An NQR line leaves out the hyperfine field of that order, which would split it.", "The remaining notes are on the crystal's structure and ground state.", "Without a U, r²SCAN can turn an insulating oxide or halide with moments into a metal.", "r²SCAN can give a metal moments that are too large, or that the real one lacks, and can choose the wrong order."], "caution": "Some of these results are doubtful; see the notes after them.", "values": {"sites": {"Cs": {"Vzz_1e21_V_per_m2": -12.8, "asymmetry": 0.38, "isotope": "133Cs", "quadrupole_coupling_size_MHz": 1.06, "highest_NQR_line_MHz": 0.224}, "Sr": {"Vzz_1e21_V_per_m2": 2.74, "asymmetry": 0.53, "isotope": "87Sr", "quadrupole_coupling_size_MHz": 20.2, "highest_NQR_line_MHz": 3.3}, "Rh": {"Vzz_1e21_V_per_m2": null}, "O1": {"Vzz_1e21_V_per_m2": 10.5, "asymmetry": 0.41, "Vzz_axis": "along b (towards a neighbouring Rh)", "isotope": "17O", "quadrupole_coupling_size_MHz": 6.51, "highest_NQR_line_MHz": 1.89}, "O2": {"Vzz_1e21_V_per_m2": -6.11, "asymmetry": 0.45, "Vzz_axis": "along b", "isotope": "17O", "quadrupole_coupling_size_MHz": 3.78, "highest_NQR_line_MHz": 1.09}, "O3": {"Vzz_1e21_V_per_m2": -6.91, "asymmetry": 0.35, "Vzz_axis": "along b", "isotope": "17O", "quadrupole_coupling_size_MHz": 4.28, "highest_NQR_line_MHz": 1.25}}}, "structure": {"cell": {"a": 13.633, "b": 3.962, "c": 8.323, "beta": 105.27}, "sites": [["Cs", "4i", 0.1428, 0, 0.0647], ["Sr", "4i", 0.152, 0, 0.573], ["Rh", "4i", 0.4928, 0, 0.7023], ["O", "4i", 0.0067, 0, 0.3053], ["O", "4i", 0.345, 0, 0.6266], ["O", "4i", 0.3619, 0, 0.2368]], "relaxed_in": "r²SCAN", "starting_structure": "a calculated one from the Alexandria database"}, "ground_state": {"method": "r²SCAN", "program": "dft", "energy_above_hull_meV_per_atom": 43, "magnetic_order": "antiferromagnetic"}, "notes_on_the_results": {"notes": ["In 10²¹ V/m², Vzz comes out as −3.28 (asymmetry 0.53) at Rh. That isn't given as a value, since it changes much with the k-points.", "At O1, a coarser mesh of k-points changes the gradient by 7%.", "By Löwdin's projections, O1's p orbital along the axis of Vzz holds 1.49 electrons, and the two across it 1.71 each on average; O2's p orbital along the axis of Vzz holds 1.73 electrons, and the two across it 1.59 each on average; O3's p orbital along the axis of Vzz holds 1.74 electrons, and the two across it 1.57 each on average. These counts move charge from anions to cations, so they compare only between sites with like neighbours, and to about 0.03 electron. In our tests such counts followed large changes of a gradient, but not always those of about 10%.", "At Cs and Sr, a coarser mesh of k-points may change the gradient by up to a quarter, or by 0.04 × 10²¹ V/m² where it is small.", "The remaining notes are on the crystal's structure and ground state.", "The ground state leaves out spin–orbit coupling, which is strong on Rh, and can change or remove the moments, and with them the order and any gap."]}, "run_times": {"this_property": ["r²SCAN single point with electric field gradients, 2 runs (24 atoms, spin-polarised): 51 s (210 k-points) and 83 s (448 k-points) on 16 vCPUs (Intel Xeon).", "r²SCAN single point (24 atoms, 240 k-points, spin-polarised): 36 s on 16 vCPUs (AMD EPYC).", "Together these used 45 vCPU-minutes."]}}